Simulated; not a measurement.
{"series": "Loss of X from Al(NMe2)2X as a radical, in the gas", "what_changes": "the ligand X", "about": "These values are gathered from the members' own records, and the series may have further members that aren't given here. A pair of members is compared in the methods that have both. The methods disagree on it if two put it in opposite orders, each by more than any stated margin, and it's otherwise too close to tell if one is within that margin. Signs are counted likewise. A percentage is null where the mean size is within the margin. Agreement between methods doesn't show that they're right.", "quantities": [{"quantity": "the reaction's enthalpy at 298 K, in kJ/mol", "methods_and_checks": ["Single points, in Gaussian bases, on PBE0-D3(BJ) structures, with shared vibrational and spin–orbit terms. CCSD(T) is in a triple-zeta basis, with MP2's correction to quadruple zeta. A member may never have been made. The check that follows covers only the members that are marked as within it. On 36 measured main-group bond enthalpies (nearly all to H, halogens or alkyls, and none of them to Ga or In), ωB97M-V is off by a mean of 10 kJ/mol (3.1%), and passes the marks that were set beforehand."], "members": [{"member": "AlH(NMe2)2 (X = H)", "ωB97M-V": 375.5, "PBE0-D3(BJ)": 345.0, "r²SCAN-D4": 346.1, "ωB97M(2)": 365.5, "CCSD(T)": 365.0}, {"member": "AlMe(NMe2)2 (X = Me)", "ωB97M-V": 367.5, "PBE0-D3(BJ)": 339.5, "r²SCAN-D4": 323.9, "ωB97M(2)": 356.7, "CCSD(T)": 350.4}, {"member": "AlCl(NMe2)2 (X = Cl)", "ωB97M-V": 521.7, "PBE0-D3(BJ)": 496.8, "r²SCAN-D4": 498.1, "ωB97M(2)": 508.3, "CCSD(T)": 504.8}, {"member": "Al(NH2)(NMe2)2 (X = NH2, amido)", "ωB97M-V": 459.3, "PBE0-D3(BJ)": 427.8, "r²SCAN-D4": 420.2, "ωB97M(2)": 449.2, "CCSD(T)": 445.1}, {"member": "Al(NMe2)3 (X = NMe2, dimethylamido)", "ωB97M-V": 397.7, "PBE0-D3(BJ)": 364.9, "r²SCAN-D4": 353.9, "ωB97M(2)": 390.4, "CCSD(T)": 390.0}, {"member": "Al(NMe2)2(OH) (X = OH, hydroxo)", "ωB97M-V": 548.4, "PBE0-D3(BJ)": 515.4, "r²SCAN-D4": 516.9, "ωB97M(2)": 539.1, "CCSD(T)": 539.8}, {"member": "Al(NMe2)2(OiPr) (X = OiPr, isopropoxo)", "ωB97M-V": 495.8, "PBE0-D3(BJ)": 459.4, "r²SCAN-D4": 455.6, "ωB97M(2)": 487.6, "CCSD(T)": 492.6}], "agreement": {"margin": 4.0, "all methods": {"on_each_member's_sign": {"agree": 7, "disagree": 0}, "on_each_pair's_order": {"agree": 21, "disagree": 0}}, "PBE0-D3(BJ) against ωB97M-V": {"on_each_member's_sign": {"agree": 7, "disagree": 0}, "on_each_pair's_order": {"agree": 21, "disagree": 0}, "mean_difference": -31.0, "mean_absolute_difference_as_percent_of_the_mean_size": 6.9, "mean_absolute_difference_in_changes_between_members_as_percent_of_their_mean_size": 5.0}, "r²SCAN-D4 against ωB97M-V": {"on_each_member's_sign": {"agree": 7, "disagree": 0}, "on_each_pair's_order": {"agree": 21, "disagree": 0}, "mean_difference": -35.9, "mean_absolute_difference_as_percent_of_the_mean_size": 7.9, "mean_absolute_difference_in_changes_between_members_as_percent_of_their_mean_size": 10.5}, "ωB97M(2) against ωB97M-V": {"on_each_member's_sign": {"agree": 7, "disagree": 0}, "on_each_pair's_order": {"agree": 21, "disagree": 0}, "mean_difference": -9.87, "mean_absolute_difference_as_percent_of_the_mean_size": 2.2, "mean_absolute_difference_in_changes_between_members_as_percent_of_their_mean_size": 2.6}, "CCSD(T) against ωB97M-V": {"on_each_member's_sign": {"agree": 7, "disagree": 0}, "on_each_pair's_order": {"agree": 21, "disagree": 0}, "mean_difference": -11.2, "mean_absolute_difference_as_percent_of_the_mean_size": 2.5, "mean_absolute_difference_in_changes_between_members_as_percent_of_their_mean_size": 7.0}}}, {"quantity": "the length of the bond that breaks, in Å", "methods_and_checks": ["Relaxed in PBE0-D3(BJ), in the DFT code. On 33 measured gas-phase bond lengths, PBE0-D3(BJ) is off by a mean of 0.009 Å (0.5%), and passes the marks that were set beforehand."], "members": [{"member": "AlH(NMe2)2 (X = H)", "PBE0-D3(BJ)": 1.58}, {"member": "AlMe(NMe2)2 (X = Me)", "PBE0-D3(BJ)": 1.952}, {"member": "AlCl(NMe2)2 (X = Cl)", "PBE0-D3(BJ)": 2.104}, {"member": "Al(NH2)(NMe2)2 (X = NH2, amido)", "PBE0-D3(BJ)": 1.772}, {"member": "Al(NMe2)3 (X = NMe2, dimethylamido)", "PBE0-D3(BJ)": 1.777}, {"member": "Al(NMe2)2(OH) (X = OH, hydroxo)", "PBE0-D3(BJ)": 1.701}, {"member": "Al(NMe2)2(OiPr) (X = OiPr, isopropoxo)", "PBE0-D3(BJ)": 1.69}]}]}